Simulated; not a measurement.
{"formula": "Eu(OH)I", "space_group": "C2/m", "property": "magnetocrystalline anisotropy and orbital moments", "method": {"name": "r²SCAN with spin–orbit coupling, in the projected form, by second variation, and then self-consistently", "program": "dft", "known_error": "On insulators of Gd and Eu in our tests, the results that passed our checks missed the measured anisotropy by up to 0.4 meV for each such atom. r²SCAN has no unique form for spins that can tilt. On 60 random magnets with small cells, in the DFT code but with older PAW data and coarser k-meshes, the spin–orbit part in its multicollinear form, which we trust less, differed from the projected form's by a median of 21%, and had the other sign for 6."}, "notes": ["These values belong to the calculated collinear order, which may well not be the real one, and another order would have others.", "A half-filled f shell has next to no orbital moment, so its own anisotropy is small. In our tests on gadolinium and on compounds of it and of europium, the results that passed our checks missed the measured anisotropy by up to 0.4 meV for each such atom in insulators, in r²SCAN, and by up to 1.8 in metals, in PBEsol. Semilocal functionals put europium's filled f levels too high, so where they come near the Fermi level the miss can be larger. In our tests on its compounds they mostly came so near that no result passed them.", "The anisotropy is for 0 K, and includes the dipolar energy. We haven't tested the orbital moments against measurements.", "The remaining notes are on the crystal's structure and ground state.", "r²SCAN can make the volume of a compound of divalent Eu 5% too small.", "r²SCAN puts europium's filled 4f states too high, so the real gap may be much wider than r²SCAN's.", "With spin–orbit coupling a gap in r²SCAN is usually too narrow, so it needn't be nearer the real one than the gap without.", "r²SCAN can choose the wrong magnetic order, or give one to a crystal that really has none."], "caution": "Some of these results are doubtful; see the notes after them.", "structure": {"cell": {"a": 12.005, "b": 4.341, "c": 7.47, "beta": 108.24}, "sites": [["Eu", "4i", 0.2005, 0, 0.2788], ["O", "4i", 0.3407, 0, 0.5995], ["H", "4i", 0.4229, 0, 0.6096], ["I", "4i", 0.1006, 0, 0.8045]], "relaxed_in": "r²SCAN", "starting_structure": "a calculated one, made by putting other elements into a structure from the Materials Project or the Crystallography Open Database and relaxing it with the learned potential PET-OMat"}, "values": {"anisotropy_constant_MJ_per_m3": 0.05, "anisotropy_energy_meV_per_magnetic_atom": 0.029, "easy_axis": "[1 0 0.82]", "hard_axis": "[−0.15 0 1]", "direction_is_clear_of_the_known_error": false, "spin_magnetisation_T": 0.88, "orbital_moments_μB": {"spins along [1 0 0.82]": {"Eu": -0.012, "I": 0.003}, "spins along b": {"Eu": -0.008, "I": 0.003}}}, "ground_state": {"method": "r²SCAN", "program": "dft", "energy_above_hull_meV_per_atom": 0, "magnetic_order": "ferromagnetic"}, "notes_on_the_results": {"notes": ["Spin–orbit coupling is added to the collinear state by second variation, and then self-consistently. In r²SCAN the spin moments within atomic spheres are Eu 6.74 μB. Without spin–orbit coupling, and on a rough k-mesh, the gap is about 0.9 eV. With the coupling, the narrowest in the self-consistent runs is 0.61 eV.", "The easiest direction comes out as [1 0 0.82]. Spins along b cost 0.0289 meV per magnetic atom more, and along [−0.15 0 1], the hardest, 0.2317. The barrier between the first two is K = 0.050 MJ/m³, to within about 0.001 from the k-points and their smearing. K is less than semilocal functionals can miss by for half-filled f shells, so which direction is easier isn't settled.", "In meV per magnetic atom, the energy along b less that along [1 0 0.82] is made of +0.090 from spin–orbit coupling in second variation, +0.010 from making it self-consistent and −0.072 from the dipolar fields between the atoms (without a sample's shape). Half the change in each element's spin–orbit energy is Eu +0.109, O −0.001, H +0.000, I −0.023. That splits what two elements cause together equally between them, and would add up to the first part if second order were exact.", "Orbital moments are means over a site's atoms, projected on orthogonalised (Löwdin) atomic orbitals, in second variation, and positive where parallel to the atom's spin.", "The anisotropy field 2|K|/M would be 0.142 T and the hardness 0.28, but no field, magnetic hardness or energy product is given as a value, since K's sign isn't settled.", "The dipolar part is summed over the spin density of the run without spin–orbit coupling. It leaves out each atom's field on itself, taking an atom to be all the points that lie nearest to it. With touching spheres as the atoms, it would be −0.069 meV per magnetic atom, in place of −0.072.", "In its projected form, r²SCAN sees the spin density only along the direction that is being tested, so a tilt of the spins away from that direction has no exchange field.", "The finest k-mesh has 800 points, with a smearing of 0.05 eV. The directions are compared by their free energies at that smearing. The PAW data and the cutoff, of 594 eV, are the defaults of the DFT code.", "The remaining notes are on the crystal's structure and ground state.", "Going by its formulas, the lowest mixture of competing phases holds more trivalent Eu than the crystal does. r²SCAN binds that ion too weakly, and so puts the crystal too low against that mixture."]}, "run_times": {"this_property": ["r²SCAN single point (8 atoms, 100 k-points, spin-polarised): 15 s on 16 vCPUs (Intel Xeon).", "NumPy and SciPy, dipolar sum over the spin density: 3 s on 16 vCPUs (Intel Xeon).", "r²SCAN single point with force-theorem magnetic anisotropy, continued from the converged state, 2 runs (8 atoms, 100 k-points, spin-polarised): 13 s and 70 s (800-point k-mesh for the non-self-consistent bands) on 16 vCPUs (Intel Xeon).", "r²SCAN+SOC single point, 4 runs (8 atoms, 800 k-points, non-collinear): 70 s to 2.0 min each on 16 vCPUs (Intel Xeon), summing to 6.0 min.", "Together these used 2.1 vCPU-hours."]}}